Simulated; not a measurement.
{"formula": "Ag2Au7Ga2", "space_group": "Immm", "property": "orbital make-up of the electronic states", "method": {"name": "r²SCAN, with Löwdin's projections of the states", "program": "our DFT code", "known_error": "In our tests on 61 crystals, our DFT code and VASP agreed within 0.05 eV on a centre and 1 point on a share nine times in ten, but another choice of orbitals often changes a share by 10 to 60% of itself, and typically moves a centre by 0.1 eV, or by 0.3 for an early metal's d and 0.7 for a metal's p."}, "notes": ["Our DFT code projects the states on free atoms' orbitals, made orthogonal by Löwdin's method, and our own script averages over energy, so counts and shares are approximate.", "A shell's centre is the mean energy of the middle 80% of its filled states, over all its element's atoms, and its marks are the means around their 10% and 90% points. Its count includes its share of the bonds, so a formally empty shell has one too.", "Energies are from the Fermi level, and states are counted down to −12 eV, or −17 for Ga 4s and Ga 4p. A shell may have gaps between its marks, so its centre is a mean and needn't be a level. Weight in a distant band can pull a mark far out, and the centre too.", "Densities of states are of both spins, and are converged to about 5%, except beside narrow peaks and in dips. Those at the Fermi level are averaged over about 0.1 eV, so beside a steep edge they take in its tail.", "These states are calculated without spin–orbit coupling, which would split Au 5d."], "caution": "Some of these results are doubtful; see the notes after them.", "structure": {"cell": {"a": 3.566, "b": 8.768, "c": 12.442}, "sites": [["Ag", "4i", 0, 0, 0.1953], ["Au", "2b", 0, 0.5, 0.5], ["Au", "4j", 0.5, 0, 0.3838], ["Au", "8l", 0, 0.2519, 0.3422], ["Ga", "4g", 0, 0.2444, 0]], "relaxed_in": "r²SCAN", "starting_structure": "a calculated one from the Alexandria database"}, "values": {"filled_shells": {"Ag 4d": {"electrons_per_atom": 9.9, "centre_eV": -4.59, "lower_mark_eV": -6.2, "upper_mark_eV": -3.0}, "Au 5d": {"electrons_per_atom": 9.7, "centre_eV": -4.62, "lower_mark_eV": -6.3, "upper_mark_eV": -2.9}, "Ga 4s": {"electrons_per_atom": 1.4, "centre_eV": -6.89, "lower_mark_eV": -9.7, "upper_mark_eV": -1.1}, "Ga 4p": {"electrons_per_atom": 2.4, "centre_eV": -4.29, "lower_mark_eV": -7.5, "upper_mark_eV": -0.6}}, "states_at_the_fermi_level_per_eV_per_atom": 0.26, "mean_states_per_eV_per_atom_in_ranges_from_the_fermi_level": {"−1.5 to 0 eV": 0.29, "−0.3 to 0 eV": 0.26, "0 to 0.3 eV": 0.23, "0 to 1.5 eV": 0.26}, "shares_at_the_fermi_level_percent": {"Ga 4p": 24, "Au 5d": 19, "Ga 4s": 8, "Ag 4d": 4, "the rest": 46}, "states_at_the_fermi_level_per_eV_per_atom_of_its_element": {"Ag 4d": 0.05, "Au 5d": 0.075, "Ga 4s": 0.11, "Ga 4p": 0.34}}, "ground_state": {"method": "r²SCAN", "program": "our DFT code", "energy_above_hull_meV_per_atom": 21, "magnetic_order": "none"}, "notes_on_the_results": {"notes": ["Within 1.5 eV of the Fermi level the density of states, per eV and atom and averaged over about 0.1 eV, is highest (0.34) at the lower end of that range. Within 1.5 eV of the Fermi level it is lowest (0.23) at +0.15 eV.", "The rest of the states lies in shells that aren't named, such as most elements' outer s, or in no orbital, as between the atoms. At the Fermi level it is so large that the named shells are a poor description. Most metals' empty p shells aren't projected on, so their neighbours' counts and shares take in part of that weight."]}, "run_times": {"this_property": ["Our DFT code, r²SCAN single point with density of states (11 atoms, 11×11×11 k-mesh, 20×20×20 k-mesh for the density of states): 1.9 min on 16 vCPUs (AMD EPYC)."]}}